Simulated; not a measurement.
{"property": "capture of carriers at a defect's level", "host": "monoclinic HfO₂", "formula": "HfO2", "space_group": "P2_1/c", "defect": "Ba on a site of Hf next to Ti on a site of Hf", "symbol": "Ba_Hf–Ti_Hf", "level": "(-2/-3)", "series": ["Capture at the levels of Ba_Hf–Ti_Hf in monoclinic HfO₂", "Capture at the (-2/-3) level of Ba_Hf in monoclinic HfO₂, alone and with a neighbouring defect", "Capture at the (-2/-3) level of Ti_Hf in monoclinic HfO₂, alone and with a neighbouring defect"], "method": "Every value is calculated by DFT, and not measured, in our plane-wave PAW DFT code. Each is under its method's name: the screened hybrid HSE06; DD-r²SCAN, which is r²SCAN with a share of 1/ε∞ = 0.22 of unscreened exact exchange; the middle-range hybrid HISS; or plain r²SCAN, whose gap is too narrow. The cell has 144 sites, on r²SCAN's lattice, with one mean-value k-point and smooth cutoffs centred on 510 eV (HSE06 and HISS) and 540 eV (DD-r²SCAN and r²SCAN). Each charge's start came from a search of many sites, shapes and spins in r²SCAN and HSE06, on an earlier build. HSE06 relaxed those starts. To find two states that a downhill path joins, one charge's structure is then given the other charge and relaxed. Each method relaxed both states at those spins, and followed each along the line through the minima, with closed shells kept unpolarised. Lower electronic states were searched for at both minima's structures, and not at the other points. The points take a looser SCF tolerance than the default, which moved a test's energy by under 0.2 meV. Where the carrier leaves its orbital on the defect, the difference of the two curves is extended as a straight line. Levels have Kumagai and Oba's correction (Phys. Rev. B 89, 195205), and count from that method's own band edges. The ions beyond the cell are added, as a second vibration that a point charge displaces, to the relaxation energies, Huang–Rhys factors, light, barriers and cross-sections. Cross-sections follow Alkauskas, Yan and Van de Walle (Phys. Rev. B 90, 075202), on each method's anharmonic curves. All take HSE06's electron–phonon coupling with the bands within 26 meV of the edge, uncorrected for the cell's charge, and a point charge's Sommerfeld factor at HSE06's harmonic mean mass. That analysis is by our own code. There is no spin–orbit coupling, dispersion term, vibrational entropy or narrowing of the gap by vibrations.", "lab_check": {"result": "This kind missed most of the marks that were set before it was compared with measurements. Only its levels passed. The figures are HSE06's, mostly for Si, Ge and GaN, and no gate oxide or silicon nitride was checked.", "levels": "Passed in HSE06 and DD-r²SCAN, and missed in the other two. 55 of 57 were found, and missed by 0.13 eV on average (10% of the gap), and by up to 0.67. DD-r²SCAN's missed by 0.13, HISS's by 0.18 and r²SCAN's by 0.28. Differences within a host missed by 0.14 eV, which is 90% of their mean size, though those over 0.2 eV had the right sign in 93% of pairs. The only three in oxides (Ga₂O₃ and ZnO) were all about 0.4 eV too shallow (34 to 71% of their depth). HSE06's gaps of GaN and AlN are 8% too narrow, and the other hybrids' 5 to 16% too wide. Oxides' gaps may be further off.", "relaxation_energies": "Missed. 20 were too large by 0.17 eV on average (53% of the measured mean), as an offset and not a factor, and the other hybrids' were larger still. In GaN about 0.07 eV of that comes from how the measured ones are defined. Changes within a host were good to 28%, and those over 0.1 eV had the right sign in 96% of pairs. Ten phonon energies were 37% too low, largely as they leave out the ions beyond the cell.", "light": "Missed. All 16 energies were too low, by 0.45 eV on average (17%; DD-r²SCAN's missed by 12% and HISS's by 11%) and by up to 1.3 in ZnO, though changes over 0.2 eV within a host all had the right sign. Ten widths in GaN were within 11% on average, but their order was unreliable.", "cross_sections": "Missed badly. 30 of 44 got a value. The 16 that release under three times their relaxation energy were off by a median factor of 10, and by up to 10⁵. The other 14 were off by a median factor of about 6,000, and by up to 10¹⁰ or more, nearly all too low, as were all 7 at attractive centres.", "barriers": "Missed. The cross-sections' own had a value for only 11, which missed by 0.02 eV on average, or as much as their size. Of the 16 classical barriers on the curves, 8 were under 0.1 eV, and the rest were 0.12 to 2.3 eV. So a high barrier or a small cross-section here doesn't show that the real capture is slow."}, "known_error": "A random sample, of 69 levels of 25 defects, was repeated in HSE06 in a cell about twice as large, at one k-point. In gaps over 2 eV the levels moved by 0.3% of the gap on average, the relaxation energies by 1.5% of their mean and the barriers by 5% of theirs. In narrower gaps those were 1.3%, 7% and 27%, the last mostly in a few cases. Cross-sections typically moved under twofold, but at worst by over 10⁵ (in Ge). By the later, fuller set of those repeats, about one in nine distances between the minima, and one in seven Huang–Rhys factors, moved by 10% or more. Searching 26 crossings in all coordinates changed their barriers by about 20% of their mean, and lowered 5 by over 0.1 eV. In a small cell, VASP's HSE06 repeated 172 sums of the two relaxation energies to 0.3% of their mean in the wider gaps, and to 0.5% in the narrower. In one more it ended in another electronic state, and was 55% higher. A barrier that rests on an extended curve is rough. Searching 61 defects again, with three times the random moves, found a lower state at 7 of their 183 stable charges (4%).", "definitions": "Q is the mass-weighted distance along the straight line from the higher charge's minimum (x = 0) to the lower's (x = 1). A charge's relaxation energy is its energy at the other's structure above its own minimum. Its phonon energy is from the cell's curvature along Q about that minimum, and its Huang–Rhys factor counts the phonons in its relaxation. A barrier on the curves is the least classical energy at which the two states meet, with the carrier at its band's edge. Tunnelling or a crossing off the line can make a real activation energy far lower, and a repulsive centre's field adds to it. Marcus's is (released − λ)²/4λ, for the mean relaxation energy λ, where the two are within twofold. A capture is inverted if it releases more than the final charge's relaxation energy. Light's energies are vertical ones, between the level and that band's edge. They're given where they lie in the gap and both charges keep the carrier on the defect, and don't show that it glows. A width is at half height, for a Gaussian. It takes one vibration along the line for all those in the cell, and so is narrower than they would give wherever soft and stiff ones both take part. A cross-section is for direct capture by many phonons alone, into one final structure, and is the coefficient over √(3kT/m), with the density-of-states mass. It leaves out capture through excited or hydrogen-like states, other vibrations, Auger capture and light, so a real one can be far larger. The carrier is taken to be in its band, though many oxides trap holes by themselves. A host's atom between the sites, with an empty site beside it, has sometimes just swung aside by about 1 Å, with its bonds whole. A small v is a vacancy.", "notes_with_values_in_HSE06_unless_they_name_another_method": ["In this host HSE06 traps a hole with no defect, about 0.11 eV from its band's edge. So a defect binds one only by as much as its level is deeper than that."], "band_gap_eV": {"HSE06": 5.72, "DD-r²SCAN": 6.58, "HISS": 6.58, "r²SCAN": 4.59}, "level_above_valence_band_eV": {"HSE06": 4.51, "DD-r²SCAN": 4.83, "HISS": 4.75, "r²SCAN": 4.01}, "distance_between_the_minima_u½Å": {"HSE06": 1.96, "DD-r²SCAN": 1.96, "HISS": 1.87, "r²SCAN": 2.23}, "longest_move_of_an_atom_Å": {"HSE06": 0.23, "DD-r²SCAN": 0.23, "HISS": 0.21, "r²SCAN": 0.3}, "part_of_each_relaxation_energy_from_ions_beyond_the_cell_eV": 0.28, "states": [{"charge": -2, "net_spin_μB": 0, "structure_in_HSE06": "One Ba lies 0.37 Å from a 7-fold site of Hf, with 8 O at 2.35 to 3.27 Å. One Ti lies on a 7-fold site of Hf, with 6 O at 1.74 to 2.15 Å. Those two atoms are 3.62 Å apart.", "relaxation_energy_eV": {"HSE06": 1.1, "DD-r²SCAN": 1.14, "HISS": 1.2, "r²SCAN": 1.01}, "phonon_energy_meV": {"HSE06": 44, "DD-r²SCAN": 45, "HISS": 49, "r²SCAN": 36}, "Huang_Rhys_factor": {"HSE06": 22.0, "DD-r²SCAN": 22.0, "HISS": 22.0, "r²SCAN": 23.0}}, {"charge": -3, "net_spin_μB": 1, "structure_in_HSE06": "One Ba lies 0.34 Å from a 7-fold site of Hf, with 8 O at 2.37 to 3.36 Å. One Ti lies on a 7-fold site of Hf, with 6 O at 1.83 to 2.23 Å. Those two atoms are 3.64 Å apart.", "relaxation_is_a_rough_one_from_an_extended_curve_in": "r²SCAN", "relaxation_energy_eV": {"HSE06": 1.1, "DD-r²SCAN": 1.15, "HISS": 1.21, "r²SCAN": 0.94}, "phonon_energy_meV": {"HSE06": 41, "DD-r²SCAN": 42, "HISS": 46, "r²SCAN": 34}, "Huang_Rhys_factor": {"HSE06": 23.0, "DD-r²SCAN": 24.0, "HISS": 24.0, "r²SCAN": 23.0}}], "electron_capture": {"reaction": "Ba_Hf–Ti_Hf(-2) + e⁻ → Ba_Hf–Ti_Hf(-3)", "centre": "repulsive", "energy_released_eV": {"HSE06": 1.21, "DD-r²SCAN": 1.75, "HISS": 1.82, "r²SCAN": 0.57}, "barrier_rests_on_an_extended_curve_in": "r²SCAN", "barrier_on_the_curves_eV": {"HSE06": 0.0, "DD-r²SCAN": 0.08, "HISS": 0.08, "r²SCAN": 0.04}, "Marcus's_barrier_eV": {"HSE06": 0.0, "DD-r²SCAN": 0.08, "HISS": 0.08, "r²SCAN": 0.04}, "emitted_light_eV": {"HSE06": 0.11, "DD-r²SCAN": 0.6, "HISS": 0.62}, "absorbed_light_that_frees_the_carrier_eV": {"HSE06": 2.31, "DD-r²SCAN": 2.88, "HISS": 3.02, "r²SCAN": 1.58}, "direct_multiphonon_cross_section_at_300_K_cm²": {"HSE06": 1.2e-18, "DD-r²SCAN": 2.1e-19, "HISS": 1.9e-19, "r²SCAN": 4.5e-19}, "its_range_among_the_hybrids_in_decades": 0.8, "in_HSE06": {"coupling_eV_per_u½Å": 0.029, "coupling_taken_at": "Ba_Hf–Ti_Hf(-3)", "Sommerfeld_factor_at_300_K": 0.00016, "coefficient_at_300_K_cm³_per_s": 1.2e-11, "cross_section_cm²": {"150 K": 9.4e-20, "450 K": 3.8e-18}, "its_activation_energy_near_300_K_eV": 0.08}}, "hole_capture": {"reaction": "Ba_Hf–Ti_Hf(-3) + h⁺ → Ba_Hf–Ti_Hf(-2)", "centre": "attractive", "energy_released_eV": {"HSE06": 4.51, "DD-r²SCAN": 4.83, "HISS": 4.75, "r²SCAN": 4.01}, "barrier_on_the_curves_eV": {"HSE06": "over 2.5", "DD-r²SCAN": "over 2.5", "HISS": "over 2.5", "r²SCAN": "over 2.5"}, "Marcus's_barrier_eV": {"HSE06": "over 2.5", "DD-r²SCAN": "over 2.5", "HISS": "over 2.5", "r²SCAN": 2.39}, "emitted_light_eV": {"HSE06": 3.41, "DD-r²SCAN": 3.7, "HISS": 3.56, "r²SCAN": 3.01}, "its_width_at_0_K_eV": {"HSE06": 0.56, "DD-r²SCAN": 0.57, "HISS": 0.59, "r²SCAN": 0.51}, "absorbed_light_that_frees_the_carrier_eV": {"HSE06": 5.61, "DD-r²SCAN": 5.98, "HISS": 5.96}, "doubts_on_the_cross_section": "In HSE06 the capture releases over three times its relaxation energy, where one vibration gives far too little, and other routes usually take over. An attractive centre often captures much faster through its hydrogen-like states.", "direct_multiphonon_cross_section_at_300_K_cm²": {"HSE06": "under 1e-24", "DD-r²SCAN": "under 1e-24", "HISS": "under 1e-24", "r²SCAN": "under 1e-24"}, "in_HSE06": {"coupling_eV_per_u½Å": 0.018, "coupling_taken_at": "Ba_Hf–Ti_Hf(-2)", "Sommerfeld_factor_at_300_K": 45.0}}, "agreement_between_methods": {"the_level_lies": {"in the gap's upper half": "HSE06, DD-r²SCAN, HISS and r²SCAN"}, "the_lower_barrier_on_the_curves_is": {"the electron's": "HSE06, DD-r²SCAN, HISS and r²SCAN"}, "the_electron's_capture_is": {"inverted": "HSE06, DD-r²SCAN and HISS", "not inverted": "r²SCAN"}, "the_hole's_capture_is": {"inverted": "HSE06, DD-r²SCAN, HISS and r²SCAN"}, "range_of_λ_among_the_hybrids_as_percent_of_its_mean": 9}, "atoms_in_HSE06": {"orbital_that_takes_the_carrier": "By Löwdin's projections at x = 0.5 and one k-point, which can make like atoms differ, it has 85% on Ti1 (mostly d), and 1% on the half of the atoms that is furthest from the defect.", "bonds_and_near_distances_that_change_most_Å_from_-2_to_-3": ["O4–Ti1 2.054 → 2.199", "O2–Ti1 1.881 → 2.004", "O4–Hf2 2.352 → 2.235", "O1–Ti1 1.737 → 1.827", "O1–Hf1 2.125 → 2.036", "O3–Ba1 3.275 → 3.361"], "columns": "atom | place at x = 0, in Å from the defect's middle | move to x = 1, in Å | moments at x = 0 and 1, in μB | Bader charges likewise", "nearest_atoms": ["Ba1 | 1.27 1.27 -0.23 | 0.04 0.00 -0.01 | 0.00 0.00 | 1.56 1.54", "Ti1 | -1.27 -1.27 0.23 | -0.03 0.06 0.00 | 0.00 0.87 | 2.40 2.05", "O1 | -0.71 0.00 -0.81 | -0.05 0.22 0.06 | 0.00 -0.01 | -1.21 -1.32", "O2 | 0.35 -2.22 0.40 | 0.09 0.01 -0.01 | 0.00 0.02 | -1.31 -1.36", "O3 | -0.54 -0.43 1.90 | -0.01 0.00 0.08 | 0.00 0.01 | -1.34 -1.36", "O4 | -2.03 -2.45 -1.27 | -0.02 -0.08 -0.10 | 0.00 0.02 | -1.40 -1.42", "O5 | -2.44 -2.68 1.29 | -0.01 0.00 0.00 | 0.00 0.01 | -1.40 -1.41", "O6 | -2.87 -0.06 1.01 | -0.10 0.06 0.07 | 0.00 0.01 | -1.41 -1.42", "O7 | 0.38 3.36 0.38 | 0.00 -0.01 0.00 | 0.00 0.00 | -1.34 -1.34", "O8 | 2.40 -0.21 1.27 | 0.01 0.00 0.01 | 0.00 0.00 | -1.39 -1.39", "O9 | 0.66 2.15 -2.50 | 0.01 0.00 -0.01 | 0.00 0.00 | -1.35 -1.35", "O10 | 2.80 -0.23 -1.63 | 0.01 -0.01 -0.01 | 0.00 0.00 | -1.39 -1.39", "O11 | 2.76 2.63 1.43 | 0.01 0.00 0.01 | 0.00 0.00 | -1.40 -1.40", "O12 | 3.20 2.67 -1.45 | 0.02 0.01 -0.01 | 0.00 0.00 | -1.40 -1.40", "Hf1 | -1.02 1.02 -2.65 | 0.01 -0.01 0.04 | 0.00 0.00 | 2.75 2.74", "Hf2 | -0.91 -4.09 -2.54 | -0.02 0.01 0.01 | 0.00 0.00 | 2.76 2.76"]}, "curves_in_HSE06": {"columns": "x | Q in u½Å | the cell's energy in eV above its own minimum, of Ba_Hf–Ti_Hf(-2) | of Ba_Hf–Ti_Hf(-3). Brackets mark a point that the curve leaves out, as one charge's electrons are changing their state there or before it, and a dash one that wasn't obtained.", "points": ["-1.61 | -3.16 | 2.614 | –", "-1.20 | -2.36 | 1.413 | –", "-0.81 | -1.58 | 0.612 | (2.273)", "-0.40 | -0.79 | 0.149 | 1.624", "0.00 | 0.00 | 0.000 | 0.818", "0.25 | 0.49 | 0.054 | 0.455", "0.50 | 0.98 | 0.212 | 0.200", "0.75 | 1.47 | 0.467 | 0.049", "1.00 | 1.96 | 0.814 | 0.000", "1.42 | 2.78 | 1.587 | 0.134", "1.89 | 3.71 | 2.716 | 0.590", "2.39 | 4.68 | 4.160 | 1.390", "2.92 | 5.72 | 5.976 | 2.592"]}, "host_crystal": {"primitive_cell_Å": ["5.1136 0.0000 -0.0068", "0.0000 5.1816 0.0000", "-0.8647 0.0000 5.2237"], "supercell_matrix": [[-1, 2, -1], [1, 2, 1], [2, -1, -1]], "nearest_image_Å": 12.4, "means_over_directions_in_r²SCAN": {"optical_permittivity": 4.55, "static_permittivity": 17.6, "mean_longitudinal_optical_phonon_meV": 83}, "masses_of_one_band_and_valley_in_HSE06": {"electron": {"density_of_states": 1.6, "harmonic_mean": 1.3}, "hole": {"density_of_states": 3.1, "harmonic_mean": 2.7}}}, "run_times": ["HSE06 relaxation and search for lower electronic states in our DFT code, 3 runs (144 atoms): 35 to 60 s each on one H100.", "HSE06 in our DFT code: both charges' relaxations, the points of both curves, and the searches for lower electronic states (144 atoms): 275 s on one H100.", "HSE06 relaxation of the perfect supercell, and band edges in the primitive cell, in our DFT code (144 atoms): 19 s on one H200.", "HSE06 electron–phonon couplings with the band edges in our DFT code (144 atoms): 174 s on one H100.", "DD-r²SCAN in our DFT code: both charges' relaxations, the points of both curves, and the searches for lower electronic states (144 atoms): 376 s on one H100.", "DD-r²SCAN relaxation of the perfect supercell, and band edges in the primitive cell, in our DFT code (144 atoms): 17 s on one H200.", "HISS in our DFT code: both charges' relaxations, the points of both curves, and the searches for lower electronic states (144 atoms): 402 s on one H100.", "HISS relaxation of the perfect supercell, and band edges in the primitive cell, in our DFT code (144 atoms): 49 s on one H200.", "r²SCAN in our DFT code: both charges' relaxations, the points of both curves, and the searches for lower electronic states (144 atoms): 1,346 s on 32 vCPUs (AMD EPYC 9755).", "r²SCAN relaxation of the perfect supercell, and band edges in the primitive cell, in our DFT code (144 atoms): 20 s on 32 vCPUs (AMD EPYC)."]}